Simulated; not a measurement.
{"fragment": "CCHCHCHCC", "formula": "C6H3", "face": "Ru(0001)", "about": "Part of a network of reactions for the thermal atomic layer deposition of Ru on itself. The slab was cut from the crystal at rev-vdW-DF2's lattice (a = 2.711, c = 4.276 Å), and is 6.4 Å thick, with its lowest 50% of atoms held. In rev-vdW-DF2's tests of this slab with Cl, CO and an adatom, a finer k-mesh than the energies' moved an energy of adsorption by up to 0.01 eV (0.5%), a wider cell (where the site was the same) by 0.01 eV (0.6%), and more held layers by 0.07 eV (3.3%), where the percentages are of those energies' mean size.", "method": "Plane-wave PAW DFT. rev-vdW-DF2 made the structures and vibrations, from starts that learned potentials proposed, and r²SCAN+rVV10, optB88-vdW and RPBE are single points on those structures. optB88-vdW is close kin to rev-vdW-DF2, so their agreement shows little, and RPBE has no dispersion, so it binds large fragments too weakly. A star marks what is adsorbed. Each fragment is alone in its cell on a clean face, where a film that grows is crowded and rough. Energies are electronic, with no zero-point energy unless they say so. The slab is Ru64, with its lowest 32 atoms held, in a cell of 1.02 nm² by 25 Å, with a dipole correction. Its k-mesh is 2×2 shifted for structures and 3×3 shifted for energies, which are extrapolated from a Gaussian smearing of 0.2 eV. Each energy had a search for lower electronic states. rev-vdW-DF2's also tested for a magnet, and the other methods have spin only where it found one. Free molecules and solids were relaxed in rev-vdW-DF2 too, in cells and meshes of their own, and each method has one cutoff for them and the slab. Atoms count as bonded within 1.22 times the sum of their covalent radii plus 0.1 Å, and hollows of different stacking aren't told apart. Wavenumbers are with the slab held still, so by the reduced mass the stretch of a bond to one of its atoms is too low, by up to about half where that atom is much the lighter.", "search": "The learned potential PET-MAD relaxed 112 starts, which were made by docking it at random sites. It then tried 96 changes to the lowest. Another learned potential relaxed 144 more starts. DFT relaxed 5 of the proposed structures.", "known_errors": ["Against 9 binding energies of H, O and small molecules on Ru, Rh and Ir, derived from measurements, the mean absolute error was 0.33 eV (29% of the mean size) in rev-vdW-DF2, 0.49 (43%) in r²SCAN+rVV10, 0.33 (29%) in optB88-vdW and 0.29 (25%) in RPBE. In rev-vdW-DF2, all of them were too strong. RPBE's error is mostly that of NH₃ and two alkanes, which it binds too weakly or not at all. In rev-vdW-DF2, 7 differences between them of over 0.2 eV (0.61 on average) were 25% off, and 100% had the right sign. So rev-vdW-DF2 missed our pass mark (0.2 eV and 25%, with differences under 50% off and 85% right in sign). Trends between faces are barely tested. No measured case had a halogen, a precursor or a large ligand, or was on Mo or a compound.", "A random 75 early fragments were searched again, about three times as hard and from another seed. In rev-vdW-DF2 that found a state over 0.1 eV lower (3% of a mean formation energy) in 6 of them, by at most 0.8 eV. The larger ones among them had had about 50 to 65 starts on PET-MAD, where later ones have 112."], "first_starts_that_became_something_else_on_PET-MAD": {"cyclo[CCCCHCHCH]*": 2, "CHCCHCHCC*": 1, "cyclo[CCH(CHCC)CH]*": 1, "CCHCHCCC* + H*": 1, "others": 1}, "formation_energy_eV": {"reaction": "6 CH4(g) → CCHCHCHCC* + 10.5 H2(g)", "rev-vdW-DF2": 5.61, "r²SCAN+rVV10": 6.25, "optB88-vdW": 5.82, "RPBE": 7.75, "range": "2.14 eV, 34% of their mean size (0.64 eV without RPBE)", "signs": "agree"}, "in_rev-vdW-DF2": {"bonded": "C to 3 Ru (×2); C to 2 Ru; C to 1 Ru (×2)", "bonds_to_the_slab_Å": {"C1–Ru(s)": [1.97, 2.21, 2.24], "C2–Ru(s)": [2.16, 2.18], "C3–Ru(s)": [2.28], "C7–Ru(s)": [2.21], "C9–Ru(s)": [1.99, 2.02, 2.08]}, "own_bonds_Å": {"C1–C2": 1.34, "C2–C3": 1.43, "C3–H4": 1.09, "C3–C5": 1.42, "C5–H6": 1.09, "C5–C7": 1.45, "C7–H8": 1.09, "C7–C9": 1.43}, "bader_charge_e": -1.14, "bader_charges_e": {"C1": -0.33, "C2": -0.35, "C3": -0.03, "H4": 0.07, "C5": -0.06, "H6": 0.06, "C7": -0.08, "H8": 0.06, "C9": -0.49}, "work_function_eV": {"clean": 5.3, "with_it": 4.71}, "d_band_centre_of_the_bonded_atoms_when_clean_eV": -1.46, "largest_move_of_a_slab_atom_Å": 0.16, "wavenumbers_cm-1": "160 196 255 274 289 371 405 407 477 518 533 560 742 768 780 850 911 970 1133 1164 1310 1341 1395 1609 3041 3054 3072", "poses_and_their_eV_above_it_on_the_structures_mesh": [["C to 3 Ru (×2); C to 2 Ru; C to 1 Ru (×2)", 0.0], ["C to 3 Ru (×2); C to 2 Ru; C to 1 Ru (×3)", 0.0], ["C to 3 Ru (×3); C to 1 Ru (×3)", 0.08], ["C to 3 Ru (×3)", 0.19], ["C to 3 Ru (×2); C to 1 Ru (×2)", 0.44]], "structure_Å": "C1 0.00 0.00 1.52; C2 0.05 1.32 1.73; C3 0.06 2.64 2.28; H4 -0.82 2.99 2.83; C5 1.26 3.39 2.39; H6 1.19 4.34 2.92; C7 2.60 2.90 2.15; H8 3.41 3.32 2.75; C9 2.84 1.79 1.27; Ru(s) 0.08 -1.35 0.09; Ru(s) -1.26 1.02 0.01; Ru(s) 1.42 0.99 0.09; Ru(s) 0.08 3.42 0.14; Ru(s) 2.81 3.44 0.01; Ru(s) 4.23 1.00 0.09"}, "run_times": ["a search for a fragment's poses with the learned potential PET-MAD (73 atoms): 428 s on 16 vCPUs (AMD EPYC).", "relaxations with a learned potential, and not DFT (73 atoms): 18 s on one shared H100.", "rev-vdW-DF2 relaxation of a slab, 6 runs (64 to 73 atoms): 29 to 148 s each on 16 vCPUs (AMD EPYC, Intel Xeon).", "rev-vdW-DF2 single point on a slab, with a search for lower electronic states, 4 runs (64 to 73 atoms): 18 to 349 s each on 16 vCPUs (AMD EPYC).", "r²SCAN+rVV10 single point on a slab, with a search for lower electronic states, 2 runs (64 to 73 atoms): 115 to 179 s each on 16 vCPUs (AMD EPYC).", "optB88-vdW single point on a slab, with a search for lower electronic states, 2 runs (64 to 73 atoms): 35 to 59 s each on 16 vCPUs (AMD EPYC, Intel Xeon).", "RPBE single point on a slab, with a search for lower electronic states, 2 runs (64 to 73 atoms): 31 to 51 s each on 16 vCPUs (AMD EPYC).", "rev-vdW-DF2 force constants of an adsorbate by finite differences in the DFT code, 2 runs (73 atoms): 345 to 382 s each on 16 vCPUs (AMD EPYC)."]}